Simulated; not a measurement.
{"formula": "MnSn2F6", "space_group": "C2/c", "property": "magnetocrystalline anisotropy and orbital moments", "method": {"name": "r²SCAN with spin–orbit coupling, in the projected form, by second variation", "program": "dft", "known_error": "On insulators with first-row d³ or high-spin d⁵ ions in our tests, it missed the measured anisotropy by up to 0.35 meV per magnetic atom. On eight of those in the DFT code, second variation missed by up to 0.13 meV, which was half of that crystal's measured value, and gave the wrong sign for one with a tiny anisotropy. r²SCAN has no unique form for spins that can tilt. On 60 random magnets with small cells, in the DFT code but with older PAW data and coarser k-meshes, the spin–orbit part in its multicollinear form, which we trust less, differed from the projected form's by a median of 21%, and had the other sign for 6. In the projected form, second variation came within 10% of self-consistent runs for 56 of the 58 of those that had both."}, "notes": ["These values belong to the calculated collinear order, which may well not be the real one, and another order would have others.", "The anisotropy is for 0 K, and includes the dipolar energy.", "An element's sites are numbered as they come in the structure.", "The remaining notes are on the crystal's structure and ground state.", "In our tests on five chlorides and bromides, the gap in r²SCAN with a U was up to 1.5 eV too narrow. We have tested no fluoride, whose gap may be several eV too narrow.", "r²SCAN+U can choose the wrong magnetic order, or give one to a crystal that really has none."], "caution": "Some of these results are doubtful; see the notes after them.", "values": {"anisotropy_constant_MJ_per_m3": 0.047, "anisotropy_energy_meV_per_magnetic_atom": 0.048, "easy_axis": "[0.38 0 1]", "hard_axis": "[1 0 −0.84]", "direction_is_clear_of_the_known_error": false, "spin_magnetisation_T": 0.36}, "structure": {"cell": {"a": 10.509, "b": 11.759, "c": 5.676, "beta": 112.1}, "sites": [["Mn", "4e", 0, 0.0775, 0.25], ["Sn", "8f", 0.1916, 0.3747, 0.2275], ["F", "8f", 0.1363, 0.0017, 0.1015], ["F", "8f", 0.1315, 0.2038, 0.4492], ["F", "8f", 0.1266, 0.4468, 0.488]], "relaxed_in": "r²SCAN+U (U = 1.7 eV on Mn)", "starting_structure": "a calculated one from the Alexandria database"}, "ground_state": {"method": "r²SCAN+U", "program": "dft", "energy_above_hull_meV_per_atom": 47, "magnetic_order": "ferromagnetic", "kind_of_order_is_decided_in_this_method": false}, "notes_on_the_results": {"notes": ["Spin–orbit coupling is added to the collinear state by second variation. In r²SCAN the spin moments within atomic spheres are Mn 4.17, F1 0.06, F2 0.04 μB. This calculation leaves out the U, so its moments and gap differ from the ground state's. Without spin–orbit coupling, and on a rough k-mesh, the gap is about 3.0 eV.", "The easiest direction comes out as [0.38 0 1]. Spins along b cost 0.048 meV per magnetic atom more, and along [1 0 −0.84], the hardest, 0.089. The barrier between the first two is K = 0.047 MJ/m³. K is less than semilocal functionals usually miss by in an insulator, so which direction is easier isn't settled.", "In meV per magnetic atom, the energy along b less that along [0.38 0 1] is made of +0.0278 from spin–orbit coupling in second variation and +0.0201 from the dipolar fields between the atoms (without a sample's shape). Half the change in each element's spin–orbit energy is Mn +0.0274, Sn +0.0002, F +0.0004. That splits what two elements cause together equally between them, and would add up to the first part if second order were exact.", "Orbital moments projected on orthogonalised (Löwdin) atomic orbitals are all under 0.002 μB.", "The anisotropy field 2|K|/M would be 0.331 T and the hardness 0.68, but no field, magnetic hardness or energy product is given as a value, since K's sign isn't settled.", "The dipolar part is summed over the spin density of the run without spin–orbit coupling. It leaves out each atom's field on itself, taking an atom to be all the points that lie nearest to it. With touching spheres as the atoms, it would be +0.0139 meV per magnetic atom, in place of +0.0201.", "In its projected form, r²SCAN sees the spin density only along the direction that is being tested, so a tilt of the spins away from that direction has no exchange field.", "The finest k-mesh has 288 points, with a smearing of 0.05 eV. The directions are compared by their free energies at that smearing. The PAW data and the cutoff, of 627 eV, are the defaults of the DFT code.", "The remaining notes are on the crystal's structure and ground state.", "The magnetic order is undecided, since the lowest states are too close to rank with confidence.", "The gap depends on the order: in r²SCAN+U and on the same k-points, another state, with opposed spins and no net moment, has a gap that is 0.13 eV wider."]}, "run_times": {"this_property": ["r²SCAN single point (18 atoms, 36 k-points, spin-polarised): 70 s on 4 vCPUs (Intel Xeon).", "NumPy and SciPy, dipolar sum over the spin density: 61 s on 4 vCPUs (Intel Xeon).", "r²SCAN single point with force-theorem magnetic anisotropy, continued from the converged state (18 atoms, 36 k-points, 288-point k-mesh for the non-self-consistent bands, spin-polarised): 8.1 min on 4 vCPUs (Intel Xeon).", "Together these used 41 vCPU-minutes."]}}